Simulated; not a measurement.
{"formula": "In3GaO6", "space_group": "Cmc2_1", "property": "band gap", "method": {"name": "HSE06, without phonons or spin–orbit coupling, but for the values that name the coupling", "program": "dft", "known_error": "In our tests on 31 oxides and halides of Zn, Cd, Ga, In, Ge, Sn or Sb, HSE06's gap was nearly always narrower than the measured one, by 0.55 eV on average."}, "caution": "The crystal's structure or ground state is in some doubt; see the notes after the results.", "values": {"band_gap_eV": 2.24, "gap_type": "direct", "valence_top_at": "Γ", "conduction_bottom_at": "Γ", "least_direct_gap_eV": 2.24, "band_gap_with_spin_orbit_eV": 2.25}, "structure": {"cell": {"a": 8.538, "b": 10.866, "c": 5.226}, "sites": [["In", "4a", 0, 0.1008, 0], ["In", "8b", 0.1937, 0.3929, 0.0565], ["Ga", "4a", 0, 0.3061, 0.5945], ["O", "4a", 0, 0.2938, 0.2469], ["O", "4a", 0, 0.4512, 0.7831], ["O", "8b", 0.1588, 0.2278, 0.7785], ["O", "8b", 0.1634, 0.0256, 0.2713]], "relaxed_in": "r²SCAN", "starting_structure": "a calculated one from the Alexandria database"}, "ground_state": {"method": "r²SCAN", "program": "dft", "energy_above_hull_meV_per_atom": 83, "band_gap_eV": 1.31, "magnetic_order": "none"}, "notes_on_the_results": {"notes": ["The gap with spin–orbit coupling is HSE06's, plus the 0.01 eV that the coupling adds to the gap in r²SCAN on this structure.", "The remaining notes are on the crystal's structure and ground state.", "Another structure of this formula, one from Alexandria in space group R-3, lies 64 meV per atom below the crystal."]}, "run_times": {"this_property": ["HSE06 single point with band energies (20 atoms, 75 k-points, bands at 3 k-points): 50 s on 16 vCPUs (AMD EPYC).", "r²SCAN+SOC single point with band energies (20 atoms, 48 k-points, with a search for the band edges over many further k-points): 50 s on 16 vCPUs (AMD EPYC).", "Together these used 27 vCPU-minutes.", "Of these, the runs added for a study of the band edges with spin–orbit coupling (methods run: r²SCAN+SOC) used 13 vCPU-minutes.", "A calculation may also rest on runs that weren't added for it."]}}